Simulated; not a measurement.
{"formula": "GaAl3N4", "space_group": "Pm", "property": "effective masses", "method": {"name": "r²SCAN without spin–orbit coupling or phonons, as the bare bands' conductivity masses, averaged over each edge's carriers at 300 K", "program": "The DFT code and BoltzTraP2 26.3.1", "known_error": "In our tests against HSE06 with spin–orbit coupling, r²SCAN's mean masses were 8% off for the electrons of 12 semiconductors and 13% off for the holes of nine, which were mostly too light."}, "notes": ["A carrier's mass is the harmonic mean over directions.", "The distance to the next band is the least at one k-point, among the states within 0.1 eV of the edge.", "The remaining notes are on the crystal's structure and ground state.", "The gap in r²SCAN is typically 20 to 30% too narrow, by our tests."], "values": {"electron_mass_mₑ": 0.29, "electron_masses_by_direction_mₑ": {"along b": 0.29, "at 33° from c": 0.29, "at 33° from the normal to the bc plane": 0.31}, "electron_density_of_states_mass_mₑ": 0.29, "effective_density_of_conduction_states_at_300_K_per_cm3": 3.9e+18, "conduction_bottom_at": "Γ", "distance_to_the_next_conduction_band_eV": 1.95, "hole_mass_mₑ": 1.8, "hole_masses_by_direction_mₑ": {"at 3° from a": 1.4, "along b": 1.7, "at 3° from the normal to the ab plane": 3.2}, "hole_density_of_states_mass_mₑ": 3.1, "effective_density_of_valence_states_at_300_K_per_cm3": 1.4e+20, "valence_top_at": "Γ", "distance_to_the_next_valence_band_eV": 0.0}, "structure": {"cell": {"a": 5.038, "b": 3.125, "c": 5.41, "beta": 90.04}, "sites": [["Ga", "1a", 0, 0, 0], ["Al", "1a", 0.4985, 0, 0.3346], ["Al", "1b", 0.4988, 0.5, 0.8313], ["Al", "1b", 0.9993, 0.5, 0.4989], ["N", "1a", 0.3889, 0, 0.9999], ["N", "1a", 0.8762, 0, 0.3403], ["N", "1b", 0.3769, 0.5, 0.4991], ["N", "1b", 0.8742, 0.5, 0.8255]], "relaxed_in": "r²SCAN", "starting_structure": "a calculated one from the Materials Project"}, "ground_state": {"method": "r²SCAN", "program": "dft", "energy_above_hull_meV_per_atom": 4, "magnetic_order": "none"}, "notes_on_the_results": {"notes": ["Two bands meet at the valence top."]}, "run_times": {"this_property": ["r²SCAN single point with band energies, 6 runs (8 atoms, 108 k-points): from 3 s (bands at 1 k-point) to 13 s (bands at 278 k-points) on 4 vCPUs (AMD EPYC), summing to 52 s.", "BoltzTraP2, band interpolation and Boltzmann transport (8 atoms, 4 bands, 682 irreducible k-points): 10 s on 4 vCPUs (Intel Xeon).", "Together these used 4.1 vCPU-minutes."]}}